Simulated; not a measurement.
{"material": "amorphous Hf₉₅Zr₅ oxide", "family": "amorphous high-κ oxides", "design": {"base": "Hf", "second": "Zr", "second_percent": 5, "third": null, "third_percent": 0, "fourth": null, "fourth_percent": 0, "nitrogen": 0}, "nominal_atomic_percent": {"Hf": 31.67, "O": 66.67, "Zr": 1.67}, "method": "One cell of this glass, which learned potentials quenched from the melt and DFT then relaxed. One cell's values scatter about the glass's. Springs kept the hot anions from pairing. So fast a quench leaves more disorder than a real glass has, and the composition may really crystallise or unmix. VASP then calculated the cells in r²SCAN+rVV10 at one k-point, without spin. A learned potential proposes how the ions follow a strain or a field, and directions in which it slides are pinned. That can leave one cell's modulus a fifth too high. The moduli are Voigt's averages, an upper bound. Neighbours are counted within 1.32 times the cation's usual distance to its three nearest anions, and their means are over the cations. The mean bond length averages each kind of bond's median. The formation energy is from the elements' crystals and molecules, with no correction. The electrons' responses are plain r²SCAN's. The spectrum is of independent electrons on a finer mesh, with the empty bands raised by HSE06's shift. Tauc's line is fitted where α is 30,000 to 200,000 per cm, and no gap is given where it ends well below the cells' lowest transitions. The index is at 633 nm, from ε∞ in a finite field, with that spectrum's dispersion.", "check_against_measurements": {"summary": "Against measurements on dense films and bulk glasses of oxides and oxynitrides, this method's mean error, and its root-mean-square error in a change, were: density 1% low and 5% (45 cases); Young's modulus 18% low and 21% (29 cases); index 1% high and 3% (34 cases); dielectric constant κ 3% low and 37% (76 cases); Tauc gap 13% low and 23% (31 cases, and 1 with no value). Over amorphous materials of all sorts, they were 1% high and 2% for 50 bond lengths, and 1% high and 13% for 53 coordination numbers. No formation energy or thermal conductivity was compared.", "properties": {"density": {"bar": "met", "least_change_taken_as_resolved": "12%"}, "Young's modulus": {"bar": "missed, with an error in a change of 21% (23% among films), against a bar of 11% and 64% for predicting no change", "least_change_taken_as_resolved": "26%"}, "refractive index": {"bar": "missed, with an error in a change of 4.1% among films, against a bar of 3.5% and 19% for predicting no change", "least_change_taken_as_resolved": "7%"}, "dielectric constant κ": {"bar": "missed, with an error in a change of 37% (45% among films), against a bar of 15% and 90% for predicting no change", "least_change_taken_as_resolved": "57%"}, "Tauc gap": {"bar": "missed, with an error in a change of 23%, against a bar of 9% and 39% for predicting no change", "least_change_taken_as_resolved": "26%"}, "mean bond length": {"bar": "missed, with an error in a change of 2.7% among films, against a bar of 2% and 22% for predicting no change", "least_change_taken_as_resolved": "4%"}, "mean coordination number": {"bar": "missed, with an error in a change of 13% (15% among films), against a bar of 10% and 69% for predicting no change", "least_change_taken_as_resolved": "17%"}}}, "atoms_in_the_cell": {"Hf": 31, "O": 66, "Zr": 2}, "density_g_per_cm3": 9.363, "youngs_modulus_gpa": 143.939, "mean_coordination": 6.485, "mean_bond_length_angstrom": 2.118, "formation_energy_ev_per_atom": -3.721, "static_dielectric_constant": 19.936, "refractive_index": 2.109, "tauc_gap_ev": 5.277, "bulk_modulus_gpa": 145.981, "shear_modulus_gpa": 53.883, "electronic_dielectric_constant": 4.318, "hse06_gap_between_levels_at_gamma_ev": 5.123, "failures": [], "structure_from_the_learned_potential": {"cubic_cell_side_angstrom": 10.659, "positions_angstrom": {"Hf": [[1.018, 8.085, 4.5], [9.667, 1.43, 10.007], [0.784, 6.468, 7.376], [8.878, 8.159, 6.026], [3.91, 8.988, 10.203], [4.494, 1.663, 7.324], [9.494, 8.869, 8.93], [6.004, 2.803, 10.038], [3.449, 4.302, 1.186], [0.319, 2.381, 2.561], [1.413, 10.049, 7.637], [2.594, 1.195, 10.447], [4.657, 1.134, 2.391], [10.578, 0.61, 5.133], [3.745, 10.033, 5.113], [5.983, 4.873, 3.256], [0.932, 6.977, 0.166], [8.973, 4.898, 1.781], [7.181, 1.092, 5.283], [4.09, 7.833, 2.355], [5.734, 8.075, 7.758], [9.284, 4.53, 8.816], [6.798, 6.546, 0.131], [7.861, 1.829, 2.111], [10.031, 9.488, 2.183], [2.978, 3.462, 4.339], [4.061, 5.507, 8.888], [7.156, 9.824, 0.197], [3.823, 6.588, 5.342], [1.475, 3.115, 7.478], [6.828, 8.499, 3.749]], "O": [[8.976, 0.4, 1.069], [5.697, 9.394, 9.363], [4.818, 8.464, 5.981], [5.363, 6.978, 3.837], [9.434, 7.093, 7.758], [0.115, 0.034, 9.135], [2.632, 5.409, 10.436], [7.365, 4.196, 4.674], [5.344, 0.42, 5.858], [5.171, 3.788, 8.288], [2.201, 7.486, 6.29], [2.009, 3.457, 2.396], [6.142, 6.417, 8.947], [7.568, 9.795, 5.09], [0.002, 4.466, 6.823], [2.768, 7.856, 0.815], [3.299, 10.651, 7.03], [0.78, 2.509, 4.633], [4.959, 6.12, 6.953], [7.93, 9.094, 2.175], [5.226, 4.713, 10.658], [10.111, 9.644, 6.886], [9.008, 1.488, 3.708], [7.962, 8.055, 10.244], [3.038, 8.196, 4.014], [0.934, 8.166, 8.637], [3.83, 7.553, 8.834], [4.054, 2.395, 0.629], [4.814, 4.649, 4.968], [2.394, 5.327, 4.584], [10.553, 2.966, 8.952], [5.062, 9.634, 3.258], [6.391, 1.395, 3.479], [2.604, 10.179, 9.372], [8.168, 4.576, 7.119], [9.924, 9.24, 4.316], [10.478, 6.867, 5.507], [7.333, 6.143, 2.157], [7.059, 3.65, 1.878], [2.406, 5.064, 7.752], [5.251, 1.291, 9.095], [7.691, 7.12, 4.857], [0.188, 5.745, 9.318], [3.706, 10.537, 1.04], [8.287, 10.551, 9.403], [7.969, 2.762, 9.567], [3.142, 2.835, 6.247], [9.469, 2.929, 1.21], [4.218, 5.805, 2.185], [9.825, 4.147, 3.455], [2.742, 2.297, 8.799], [10.646, 5.763, 1.335], [10.343, 8.617, 0.258], [1.583, 9.926, 5.338], [8.32, 5.258, 10.457], [6.261, 2.482, 6.501], [8.989, 1.863, 6.084], [7.577, 8.661, 7.526], [0.875, 1.607, 0.607], [6.37, 1.041, 0.888], [4.56, 3.319, 2.895], [0.867, 1.256, 6.88], [0.494, 0.392, 2.984], [3.409, 1.116, 3.915], [0.697, 8.02, 2.536], [5.551, 8.165, 0.928]], "Zr": [[6.248, 4.467, 6.548], [9.33, 3.751, 5.379]]}}, "structure_relaxed_by_dft": {"cubic_cell_side_angstrom": 10.629, "positions_angstrom": {"Hf": [[1.015, 8.038, 4.474], [9.65, 1.421, 9.979], [0.795, 6.429, 7.356], [8.858, 8.121, 6.016], [3.907, 8.97, 10.162], [4.483, 1.661, 7.305], [9.455, 8.848, 8.913], [5.991, 2.8, 10.029], [3.423, 4.296, 1.172], [0.314, 2.387, 2.566], [1.429, 9.968, 7.605], [2.578, 1.185, 10.413], [4.642, 1.135, 2.378], [10.546, 0.59, 5.139], [3.73, 10.018, 5.083], [5.964, 4.862, 3.239], [0.939, 6.971, 0.147], [8.954, 4.89, 1.762], [7.167, 1.098, 5.275], [4.063, 7.819, 2.336], [5.727, 8.061, 7.728], [9.27, 4.515, 8.779], [6.772, 6.518, 0.137], [7.834, 1.828, 2.113], [9.989, 9.457, 2.176], [2.978, 3.47, 4.324], [4.054, 5.496, 8.853], [7.129, 9.795, 0.208], [3.81, 6.585, 5.327], [1.468, 3.078, 7.449], [6.778, 8.484, 3.776]], "O": [[8.942, 0.396, 1.082], [5.688, 9.383, 9.328], [4.85, 8.451, 5.923], [5.334, 6.96, 3.814], [9.409, 7.048, 7.749], [0.124, 0.023, 9.101], [2.619, 5.408, 10.392], [7.334, 4.157, 4.645], [5.329, 0.429, 5.828], [5.16, 3.785, 8.266], [2.2, 7.51, 6.298], [2.004, 3.459, 2.402], [6.131, 6.401, 8.915], [7.571, 9.773, 5.096], [10.628, 4.439, 6.819], [2.761, 7.836, 0.794], [3.302, 10.608, 7.006], [0.757, 2.52, 4.653], [4.955, 6.124, 6.924], [7.892, 9.075, 2.197], [5.203, 4.713, 0.001], [10.099, 9.595, 6.856], [8.968, 1.534, 3.74], [7.934, 8.031, 10.224], [3.032, 8.179, 4.006], [0.937, 8.112, 8.647], [3.827, 7.54, 8.789], [4.033, 2.387, 0.623], [4.781, 4.649, 4.948], [2.359, 5.343, 4.571], [10.543, 2.95, 8.934], [5.035, 9.625, 3.243], [6.367, 1.391, 3.472], [2.599, 10.154, 9.33], [8.145, 4.554, 7.087], [9.896, 9.184, 4.295], [10.45, 6.825, 5.504], [7.316, 6.131, 2.158], [7.02, 3.642, 1.845], [2.413, 5.05, 7.702], [5.245, 1.29, 9.078], [7.635, 7.086, 4.878], [0.2, 5.71, 9.294], [3.69, 10.501, 1.025], [8.264, 10.526, 9.384], [7.955, 2.749, 9.548], [3.137, 2.822, 6.22], [9.44, 2.921, 1.21], [4.196, 5.794, 2.171], [9.807, 4.141, 3.435], [2.746, 2.3, 8.775], [10.626, 5.748, 1.323], [10.295, 8.597, 0.257], [1.577, 9.893, 5.301], [8.296, 5.244, 10.419], [6.245, 2.479, 6.488], [8.972, 1.838, 6.11], [7.58, 8.636, 7.534], [0.866, 1.597, 0.623], [6.345, 1.039, 0.891], [4.55, 3.314, 2.875], [0.892, 1.22, 6.868], [0.457, 0.399, 2.994], [3.382, 1.132, 3.9], [0.721, 8.004, 2.507], [5.536, 8.149, 0.921]], "Zr": [[6.232, 4.462, 6.525], [9.316, 3.717, 5.352]]}}, "run_times": ["melt and quench on the learned potential PET-MAD-S 1.6, 4 runs (99 atoms): 4,427 to 6,131 s each on 4 vCPUs (AMD EPYC).", "r²SCAN+rVV10 relaxation in VASP, 6 runs (99 atoms): 254 to 1,139 s each on 16 vCPUs (AMD EPYC, Intel Xeon).", "r²SCAN response to a field in VASP, 4 runs (99 atoms): 843 to 1,996 s each on 16 vCPUs (AMD EPYC, Intel Xeon).", "r²SCAN+rVV10 force constants in VASP, 4 runs (99 atoms): 534 to 1,005 s each on 16 vCPUs (AMD EPYC, Intel Xeon).", "r²SCAN+rVV10 elastic constants in VASP, 6 runs (99 atoms): 823 to 1,295 s each on 16 vCPUs (AMD EPYC, Intel Xeon).", "HSE06 levels in VASP, 4 runs (99 atoms): 173 to 1,068 s each on 16 vCPUs (AMD EPYC, Intel Xeon).", "r²SCAN optical spectrum in VASP, 4 runs (99 atoms): 512 to 818 s each on 16 vCPUs (AMD EPYC, Intel Xeon).", "melt and quench on the learned potential PET-MAD-S 1.6 (with VASP's single points, to correct its pressure), 2 runs (99 atoms): 7,315 to 7,684 s each on 4 vCPUs (AMD EPYC)."]}